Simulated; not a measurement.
{"formula": "Ni3TeO6", "space_group": "R3", "property": "infrared spectrum", "method": {"name": "r²SCAN+U (U = 2.4 eV on Ni), from the harmonic vibrations at Γ and the Born charges, with those charges from Berry phases, and with the electronic permittivity in HSE06", "program": "dft", "known_error": "In our tests of r²SCAN on 200 measured infrared and Raman lines of 41 crystals, half of the frequencies were within 1.6% and nine in ten within 7%, soft ones worst, but no intensity was compared with a measurement; none of those tests was on a magnet."}, "notes": ["By symmetry, the optical modes are 9A + 9E, seen in both Raman and infrared spectra.", "The lines are at their harmonic, transverse frequencies. Stability away from Γ wasn't calculated. Intensities are areas, averaged over directions and for a mole of the formula as it's written. A relative one has the largest as 100. Brackets give the direction of the field that is absorbed. Only the main shares of the kinetic energy are given. A line with no motion named may still stretch bonds.", "The values leave out spin–orbit coupling.", "The remaining notes are on the crystal's structure and ground state.", "In our tests on oxides of divalent Mn or Ni, the gap in r²SCAN with a U was mostly too narrow, by up to 1.8 eV.", "r²SCAN+U can choose the wrong magnetic order, or give one to a crystal that really has none."], "caution": "Some of these results are doubtful; see the notes after them.", "structure": {"cell": {"a": 5.117, "c": 13.805}, "sites": [["Ni", "3a", 0, 0, 0], ["Ni", "3a", 0, 0, 0.2025], ["Ni", "3a", 0, 0, 0.4933], ["Te", "3a", 0, 0, 0.694], ["O", "9b", 0.0308, 0.6916, 0.764], ["O", "9b", 0.0405, 0.3706, 0.2694]], "relaxed_in": "r²SCAN+U (U = 2.4 eV on Ni)", "starting_structure": "a measured one from the Crystallography Open Database"}, "values": {"infrared_active_lines": 18, "strongest_line_cm-1": 446, "its_intensity_km_per_mol": 1513, "total_intensity_km_per_mol": 5597, "highest_polar_longitudinal_frequency_cm-1": 707, "lines": [{"frequency_cm-1": 174, "symmetry": "A (∥ c)", "relative_intensity": 0, "raman_active": true, "kinetic_energy": "Ni 80%, Te 17%"}, {"frequency_cm-1": 214, "symmetry": "A (∥ c)", "relative_intensity": 5, "raman_active": true, "kinetic_energy": "Ni 89%"}, {"frequency_cm-1": 215, "symmetry": "E (⊥ c)", "relative_intensity": 1, "raman_active": true, "kinetic_energy": "Ni 79%, Te 19%"}, {"frequency_cm-1": 227, "symmetry": "E (⊥ c)", "relative_intensity": 3, "raman_active": true, "kinetic_energy": "Ni 96%"}, {"frequency_cm-1": 277, "symmetry": "E (⊥ c)", "relative_intensity": 3, "raman_active": true, "kinetic_energy": "O 50%, Ni 34%, Te 15%"}, {"frequency_cm-1": 278, "symmetry": "A (∥ c)", "relative_intensity": 28, "raman_active": true, "kinetic_energy": "Ni 62%, O 29%"}, {"frequency_cm-1": 310, "symmetry": "E (⊥ c)", "relative_intensity": 7, "raman_active": true, "kinetic_energy": "O 59%, Ni 32%"}, {"frequency_cm-1": 356, "symmetry": "E (⊥ c)", "relative_intensity": 20, "raman_active": true, "kinetic_energy": "O 88%"}, {"frequency_cm-1": 366, "symmetry": "A (∥ c)", "relative_intensity": 11, "raman_active": true, "kinetic_energy": "O 62%, Te 23%"}, {"frequency_cm-1": 413, "symmetry": "A (∥ c)", "relative_intensity": 0, "raman_active": true, "kinetic_energy": "O 99%"}, {"frequency_cm-1": 443, "symmetry": "A (∥ c)", "relative_intensity": 37, "raman_active": true, "kinetic_energy": "O 88%", "motion": "stretches Ni–O"}, {"frequency_cm-1": 446, "symmetry": "E (⊥ c)", "relative_intensity": 100, "raman_active": true, "kinetic_energy": "O 87%", "motion": "stretches Ni–O"}, {"frequency_cm-1": 500, "symmetry": "E (⊥ c)", "relative_intensity": 62, "raman_active": true, "kinetic_energy": "O 92%", "motion": "stretches Ni–O"}, {"frequency_cm-1": 531, "symmetry": "A (∥ c)", "relative_intensity": 18, "raman_active": true, "kinetic_energy": "O 97%", "motion": "stretches Ni–O"}, {"frequency_cm-1": 583, "symmetry": "E (⊥ c)", "relative_intensity": 8, "raman_active": true, "kinetic_energy": "O 99%", "motion": "stretches Te–O and Ni–O"}, {"frequency_cm-1": 628, "symmetry": "A (∥ c)", "relative_intensity": 29, "raman_active": true, "kinetic_energy": "O 93%", "motion": "stretches Te–O and Ni–O"}, {"frequency_cm-1": 646, "symmetry": "E (⊥ c)", "relative_intensity": 38, "raman_active": true, "kinetic_energy": "O 95%", "motion": "stretches Te–O and Ni–O"}, {"frequency_cm-1": 678, "symmetry": "A (∥ c)", "relative_intensity": 0, "raman_active": true, "kinetic_energy": "O 100%", "motion": "stretches Te–O and Ni–O"}]}, "measured": ["The measured highest Raman-active phonon that isn't an LO mode is 693 cm⁻¹, at 4 K, by Raman scattering, on a single crystal (Skiadopoulou et al., Physical Review B, 2017).", "A measured frequency includes anharmonicity, which a harmonic one leaves out, and a mode that the measurement doesn't see can lie higher."], "ground_state": {"method": "r²SCAN+U", "program": "dft", "energy_above_hull_meV_per_atom": 0, "magnetic_order": "antiferromagnetic"}, "notes_on_the_results": {"notes": ["The field's k-mesh was a little too coarse. So HSE06's response is corrected by half of the change that PBEsol+U shows from that mesh to a converged one, since HSE06's electronic permittivity changed by about that share in our tests. Uncorrected, the mean electronic permittivity is 4.32. In our tests HSE06's electronic permittivity was 5% below the measured one in MnO, and 7 to 25% below PBEsol+U's in four oxides.", "The Born charges, as means over directions and each element's atoms, are 2.13 for Ni, 5.14 for Te and −1.92 for O."]}, "run_times": {"this_property": ["r²SCAN+U finite-difference Γ-point phonons with their ground state (20 atoms, 81 k-points, spin-polarised): 26 min on 16 vCPUs (AMD EPYC).", "r²SCAN+U single point with Berry-phase polarisation, 21 runs (20 atoms, 6×6×6 k-mesh, spin-polarised): 84 s to 4.3 min each on 16 vCPUs (AMD EPYC), summing to 76 min.", "HSE06 single point (20 atoms, 25 k-points, spin-polarised): 1.9 min on 16 vCPUs (AMD EPYC).", "HSE06 DFPT permittivity and Born charges with their ground state (20 atoms, 25 k-points, spin-polarised): 23 min on 32 vCPUs (AMD EPYC).", "PBEsol+U single point (20 atoms, 49 k-points, spin-polarised): 11 s on 4 vCPUs (AMD EPYC).", "PBEsol+U single point (20 atoms, 242 k-points, spin-polarised): 40 s on 16 vCPUs (AMD EPYC).", "PBEsol+U single point with band energies, 3 runs (20 atoms, 242 k-points, spin-polarised): from 37 s (bands at 47 k-points) to 44 s (bands at 15 k-points) on 16 vCPUs (AMD EPYC), summing to 2.0 min.", "PBEsol+U DFPT permittivity and Born charges with their ground state, 2 runs (20 atoms, spin-polarised): 1.9 min (25 k-points) and 4.4 min (81 k-points, 200-point k-mesh for the field's response in a reduced basis) on 16 vCPUs (AMD EPYC).", "Together these used 43 vCPU-hours."]}}